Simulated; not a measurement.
{"formula": "Cu4FeSe4", "space_group": "I-42m", "property": "band gap", "method": {"name": "HSE06, without phonons or spin–orbit coupling", "program": "dft", "known_error": "In our tests HSE06 and r²SCAN disagreed on which magnets are half-metals, as on Co₂MnSi and Co₂FeSi, and we have no test of one spin's gap against measurement."}, "notes": ["HSE06 exaggerates a metal's splitting of the spins, and can make a half-metal of one that really has no such gap, or no moments.", "The calculation keeps the crystal's symmetry, so it could miss a gap that needs orbitals or charges to order, or atoms to pair.", "The remaining notes are on the crystal's structure and ground state.", "r²SCAN can give a metal moments that are too large, or that the real one lacks, and can choose the wrong order."], "caution": "The crystal's structure or ground state is in some doubt; see the notes after the results.", "values": {"band_gap_eV": 0.0, "gap_of_one_spin_eV": 1.35}, "structure": {"cell": {"a": 5.56, "c": 11.159}, "sites": [["Cu", "4c", 0, 0.5, 0], ["Cu", "4e", 0, 0, 0.2436], ["Fe", "2a", 0, 0, 0], ["Se", "8i", 0.2473, 0.2473, 0.3748]], "relaxed_in": "r²SCAN", "starting_structure": "a calculated one from the Alexandria database"}, "ground_state": {"method": "r²SCAN", "program": "dft", "energy_above_hull_meV_per_atom": 12, "band_gap_eV": 0.0, "magnetic_order": "ferromagnetic"}, "notes_on_the_results": {"notes": ["It is a half-metal in HSE06: the minority spin has a gap of 1.35 eV, with the Fermi level about 0.2 eV above the gap's lower edge.", "In r²SCAN it is a half-metal too.", "The remaining notes are on the crystal's structure and ground state.", "The Fe ions lie on a symmetry axis and, by a rough count from the net moment, may have their d level partly filled. Uniform strains that split it led to no clearly lower state, but no run started from a Jahn–Teller distortion that alternates from ion to ion. So r²SCAN could have missed a gap that needs such a distortion, or an order of the orbitals or charges."]}, "run_times": {"this_property": ["HSE06 single point with band energies, 2 runs (9 atoms, 5×5×5 k-mesh, bands at 11 k-points, spin-polarised): 1.8 to 2.5 min each on 16 vCPUs (AMD EPYC).", "PBEsol+U single point, 4 runs (9 atoms, 16 k-points, spin-polarised): 7 to 13 s each on 4 vCPUs (AMD EPYC), summing to 43 s.", "PBEsol+U search for the lowest filling of the orbitals (9 atoms, 16 k-points, spin-polarised, light settings): 9 s on 4 vCPUs (AMD EPYC).", "Together these used 73 vCPU-minutes."]}}